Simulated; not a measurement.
{"formula": "BaMoO4", "space_group": "P2_1/m", "property": "Seebeck coefficient against doping and temperature", "of": {"carriers": "holes"}, "method": {"name": "Boltzmann equation at a constant relaxation time, on r²SCAN's bands with spin–orbit coupling", "program": "The DFT code and BoltzTraP2 26.3.1", "known_error": "In our only tests with gaps over 1 eV in r²SCAN, on three oxides and TiCoSb, whose gaps reach 2.2 eV, it fell short of all 14 measured coefficients, typically by a third."}, "notes": ["BoltzTraP2 interpolated the bands from 210 k-points that symmetry leaves distinct, and misses further points near the edges by about 1 meV.", "Each mass is that of one parabolic band with as many holes and the same conductivity or Seebeck coefficient.", "While one sign of carrier conducts, the coefficient depends on how the relaxation time changes with energy, and not on its length. The second set of values has scattering in proportion to the density of states, which in doped crystals missed measurements by more, nearly always falling short, and sometimes had the wrong sign.", "Doping only moves the Fermi level in the static crystal's bands, which is crude at 10²¹ per cm³. Phonon drag and polarons are left out, and whether the crystal can be so doped or so heated isn't calculated.", "The remaining notes are on the crystal's structure and ground state.", "In a wide-gap oxide of Ti, V, Nb, Ta, Mo or W, the gap in r²SCAN is typically 0 to 15% below the measured edge of absorption, by our tests."], "caution": "Some of these results are doubtful; see the notes after them.", "values": {"net_doping_per_cm3": [1e+18, 1e+19, 1e+20, 1e+21], "seebeck_coefficient_microvolt_per_K": {"300 K": [745, 547, 350, 163], "600 K": [810, 612, 414, 216], "900 K": [838, 640, 441, 242]}, "seebeck_coefficient_with_scattering_by_density_of_states_microvolt_per_K": {"300 K": [707, 509, 313, 145], "600 K": [801, 602, 405, 213], "900 K": [829, 630, 432, 233]}, "seebeck_coefficient_by_axis_microvolt_per_K": {"best conducting": {"300 K": [756, 558, 361, 173], "600 K": [816, 618, 419, 220], "900 K": [838, 640, 441, 240]}, "second": {"300 K": [680, 481, 282, 81], "600 K": [733, 534, 336, 136], "900 K": [781, 583, 385, 319]}, "third": {"300 K": [746, 548, 350, 152], "600 K": [838, 640, 442, 252], "900 K": [908, 710, 512, 191]}}, "conductivity_over_relaxation_time_1e18_per_ohm_m_s": {"300 K": [0.0076, 0.076, 0.75, 7.2], "600 K": [0.0068, 0.068, 0.68, 6.7], "900 K": [0.0062, 0.062, 0.62, 6.0]}, "conductivity_over_relaxation_time_by_axis_1e18_per_ohm_m_s": {"best conducting": {"300 K": [0.019, 0.19, 1.9, 19], "600 K": [0.018, 0.18, 1.8, 18], "900 K": [0.017, 0.17, 1.7, 16]}, "second": {"300 K": [0.0033, 0.033, 0.32, 2.2], "600 K": [0.0016, 0.016, 0.16, 1.2], "900 K": [0.0011, 0.011, 0.1, 0.92]}, "third": {"300 K": [0.00083, 0.0083, 0.083, 0.81], "600 K": [0.00078, 0.0078, 0.078, 0.77], "900 K": [0.00089, 0.0089, 0.09, 0.89]}}, "fermi_level_below_the_valence_band_top_eV": {"300 K": [-0.16, -0.1, -0.04, 0.03], "600 K": [-0.38, -0.26, -0.14, -0.01], "900 K": [-0.61, -0.43, -0.25, -0.06]}, "conductivity_mass_in_electron_masses": {"300 K": [3.7, 3.7, 3.7, 3.9], "600 K": [4.1, 4.1, 4.1, 4.2], "900 K": [4.6, 4.6, 4.6, 4.7]}, "seebeck_mass_in_electron_masses": {"300 K": [7.0, 7.0, 7.0, 6.9], "600 K": [5.8, 5.8, 5.8, 5.5], "900 K": [4.8, 4.8, 4.8, 4.6]}, "highest_power_factor_over_relaxation_time_1e10_W_per_m_K2_s": {"300 K": 19, "600 K": 31, "900 K": 35}, "doping_at_that_power_factor_per_cm3": {"300 K": 1e+21, "600 K": 1e+21, "900 K": 1e+21}, "seebeck_coefficient_at_that_power_factor_microvolt_per_K": {"300 K": 163, "600 K": 216, "900 K": 242}, "gap_of_these_bands_eV": 4.5}, "structure": {"cell": {"a": 4.746, "b": 5.871, "c": 7.492, "beta": 98.77}, "sites": [["Ba", "2e", 0.1579, 0.25, 0.3157], ["Mo", "2e", 0.4341, 0.25, 0.789], ["O", "2e", 0.3615, 0.25, 0.012], ["O", "2e", 0.8044, 0.25, 0.7893], ["O", "4f", 0.3055, 0.0088, 0.6559]], "relaxed_in": "r²SCAN", "starting_structure": "a calculated one from the Alexandria database"}, "ground_state": {"method": "r²SCAN", "program": "dft", "energy_above_hull_meV_per_atom": 55, "magnetic_order": "none"}, "notes_on_the_results": {"notes": ["The bands have a gap of 4.50 eV, against a gap of 4.50 eV without spin–orbit coupling.", "Within 0.3 eV of their top, the valence bands have maxima at the zone-boundary point k = (0.5, 0, −0.5) (one valley), at the zone-boundary point k = (0.5, 0.5, −0.5) (one valley, 0.02 eV lower) and at the zone-boundary point k = (0.5, 0, −0.5) (one valley, 0.20 eV lower). Here k is in the reciprocal axes of the conventional cell. Valleys with a barrier of under 15 meV between them count as one.", "The values without an axis are for grains of all orientations side by side. In so low a symmetry the axes are the conductivity's principal ones, which are found anew at each doping and temperature. It can conduct under 5% as well along the third as it does at best, so the coefficient there is of little use.", "The highest power factor is sought among the dopings of 10¹⁷ to 10²¹ per cm³ that give the coefficient the carriers' own sign, and leave the Fermi level within 0.5 eV of the gap. At 300, 600 and 900 K it is still rising at one of those limits.", "The remaining notes are on the crystal's structure and ground state.", "The crystal lies 55 meV per atom above another structure of this formula, a measured one (COD 2300459) in space group I4_1/a."]}, "run_times": {"this_property": ["r²SCAN+SOC single point with band energies, 2 runs (12 atoms, 40 k-points): 23 s (bands at 63 k-points) and 80 s (bands at 183 k-points) on 16 vCPUs (Intel Xeon).", "BoltzTraP2, band interpolation and Boltzmann transport (12 atoms, 15 bands, 210 irreducible k-points): 6 s on 4 vCPUs (AMD EPYC).", "BoltzTraP2, band interpolation and search for valleys (12 atoms, 15 bands, 210 irreducible k-points): 2 s on 4 vCPUs (AMD EPYC).", "Together these used 28 vCPU-minutes."]}}